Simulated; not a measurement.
{"material": "amorphous As₁₄Si₇S₇₉", "family": "chalcogenide glasses", "design": {"Ge": 0, "As": 14, "Sb": 0, "Si": 7, "Ga": 0, "chalcogens": {"S": 100}}, "nominal_atomic_percent": {"As": 14, "Si": 7, "S": 79.0}, "method": "A learned potential (a NEP fitted to r²SCAN-D3) cooled 16 melts of about 400 atoms from 1400 K at 0.5 K/ps in LAMMPS. The melts were cooled under 0.1 GPa, which was then released. The densities and neighbours are the potential's, at 300 K, over the 16 that stayed amorphous. The mean coordination counts an atom's neighbours, which lie within 1.18 times the sum of the covalent radii. The neighbours are counted in the same way. The rest are means over small cells, which the potential quenched faster. r²SCAN-D3 in the DFT code relaxed the atoms without spin, in a cell whose volume the potential had set, and HSE06 was run on the result. A gap lies between a cell's highest filled and lowest empty levels at Γ. The gap without tail states leaves about four orbitals per hundred atoms out of each band. The formation energy is from the elements' crystals, with no correction. The quench is many orders of magnitude faster than any real melt's, and the glass has no hydrogen or pores, so a deposited film may be denser or lighter. This composition may crystallise or unmix when it is really melted. In tests r²SCAN-D3 lowered the potential's resting cells by 20 to 75 meV/atom, so the potential's structures are approximate.", "check_against_measurements": {"summary": "This method's density was compared with 44 bulk chalcogenide glasses. It was 5% low on average and 12% low at worst, and a change between any two was off by 4.4% (root mean square). Between like glasses of one series it did no better than keeping the volume of an atom constant. The error follows the composition, for a reason that is unchecked. Ge–As–Se glasses with at most 25% Ge and at least 60% Se were 6 to 10% too light and GeS₂ 12%, while selenides with 33 to 40% Ge were within 2%, glasses with Ga within about 3%, and tellurides 0 to 5% too light. The number density is the same quantity over the known mean mass, so it has the same errors. No deposited film was compared, and nor was any gap, formation energy or coordination number.", "properties": {"density": {"bar": "met", "least_change_taken_as_resolved": "13%"}, "number density": {"bar": "met", "least_change_taken_as_resolved": "13%"}}}, "density_g_per_cm3": {"mean": 2.222, "standard_error": 0.007}, "atoms_per_nm3": {"mean": 35.422, "standard_error": 0.107}, "mean_coordination": {"mean": 2.281, "standard_error": 0.001}, "formation_energy_ev_per_atom": {"mean": -0.119, "standard_error": 0.009}, "r2scan_gap_ev": {"mean": 0.92, "standard_error": 0.365}, "r2scan_gap_without_tail_states_ev": {"mean": 2.39, "standard_error": 0.041}, "hse06_gap_ev": {"mean": 1.339, "standard_error": 0.492}, "hse06_gap_without_tail_states_ev": {"mean": 3.098, "standard_error": 0.049}, "each_glass_density_g_per_cm3": [2.233, 2.231, 2.249, 2.218, 2.255, 2.19, 2.265, 2.213, 2.237, 2.202, 2.192, 2.204, 2.242, 2.164, 2.234, 2.231], "neighbours": {"As": {"As": {"number": 0.004, "distance_angstrom": 2.499}, "Si": {"number": 0.002, "distance_angstrom": 2.713}, "S": {"number": 3.007, "distance_angstrom": 2.295}}, "Si": {"As": {"number": 0.004, "distance_angstrom": 2.713}, "Si": {"number": 0.027, "distance_angstrom": 2.599}, "S": {"number": 4.0, "distance_angstrom": 2.135}}, "S": {"As": {"number": 0.533, "distance_angstrom": 2.295}, "Si": {"number": 0.354, "distance_angstrom": 2.135}, "S": {"number": 1.109, "distance_angstrom": 2.06}}}, "small_cells": {"asked": 6, "relaxed": 6, "with_hse06": 6, "whose_relaxation_ended_early": 0, "with_crystalline_order": 0}, "run_times": ["a learned potential's quench at 0.5 K/ps in LAMMPS, 4 melts to a run, 4 runs (400 atoms): 4,640 to 7,470 s each on 4 vCPUs (AMD EPYC, Intel Xeon).", "a learned potential's quench of 6 small cells in LAMMPS (81 atoms): 266 s on 4 vCPUs (AMD EPYC).", "r²SCAN-D3 relaxation, 6 runs (78 to 83 atoms): 183 to 413 s each on 16 vCPUs (Intel Xeon).", "r²SCAN-D3 single point, 6 runs (78 to 83 atoms): 9 to 19 s each on 16 vCPUs (Intel Xeon).", "HSE06 single point, 5 runs (78 to 83 atoms): 22 to 50 s each on 16 vCPUs (Intel Xeon).", "HSE06 single point (83 atoms): 190 s on 16 vCPUs (Intel Xeon)."]}